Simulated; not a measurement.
{"formula": "K2SnBi", "space_group": "Pbcm", "property": "surface energy and work function", "of": {"face": "(1 0 0)", "termination": "Sn, with K at 0.47 Å beneath it as cut"}, "method": {"name": "r²SCAN+rVV10 on a slab", "program": "dft", "known_error": "In our r²SCAN tests, work functions were 0.2 eV too low on average and up to 0.7 (37 faces of 16 crystals), and five elements' mean surface energies within 21% of measurement; compounds' are untested."}, "notes": ["The surface stress is rough: in our test on one face of a metal, it went from 0.8 to 1.9 N/m with the mesh and the thickness.", "The cut breaks 18.6 K–Sn (3.78 to 3.97 Å), 9.3 K–K (3.89 to 4.38 Å) and 4.6 K–Bi (3.62 Å) bonds per nm², for the two new faces together.", "The slab is bare and stoichiometric. A learned potential (PET-OMat) chose its cut and starting positions, from which r²SCAN+rVV10 relaxed it. A reconstruction may have been missed, and no other thickness was tried.", "The values leave out spin–orbit coupling."], "caution": "Some of these results are doubtful; see the notes after them.", "values": {"surface_energy_J_per_m2": 0.39, "work_function_eV": 2.46, "tensile_surface_stress_averaged_over_directions_N_per_m": 0.1, "outer_atoms_move_out_from_slab_middle_A": {"Sn": -0.03}}, "structure": {"cell": {"a": 6.767, "b": 13.329, "c": 6.454}, "sites": [["K", "4d", 0.1122, 0.1666, 0.25], ["K", "4d", 0.3404, 0.4907, 0.25], ["Sn", "4c", 0.5906, 0.25, 0], ["Bi", "4d", 0.159, 0.8951, 0.25]], "relaxed_in": "r²SCAN+rVV10", "starting_structure": "a calculated one from the Materials Project", "slab": {"atoms": 32, "thickness_A": 13.5, "surface_cell": {"a": 6.45, "b": 13.33, "gamma": 90.0}}}, "ground_state": {"method": "r²SCAN+rVV10", "program": "dft", "energy_above_hull_meV_per_atom": 0, "magnetic_order": "none"}, "notes_on_the_results": {"notes": ["The atoms of so soft a crystal can stay where the learned potential left them, with forces under the limit, so the outer atoms' moves are unsure.", "Another cut of this face gives 0.39 J/m²."]}, "run_times": {"this_property": ["The learned potential PET-OMat, first guess at the structure, which DFT may not use (16 atoms): 8 s on 4 vCPUs (AMD EPYC).", "The learned potential PET-OMat, screening and relaxations of candidate slabs, 3 runs (at most 112 atoms): from 31 s (1 face) to 5.9 min (14 faces) on 16 vCPUs (AMD EPYC), summing to 7.2 min.", "r²SCAN+rVV10 relaxation in a fixed cell, 4 runs (cell with vacuum): from 25 s (16 atoms, 36 k-points, 6 steps) to 46 s (32 atoms, 18 k-points, 5 steps) on 16 vCPUs (AMD EPYC), summing to 2.2 min.", "r²SCAN+rVV10 single point, 4 runs: from 2.6 min (32 atoms, 45 k-points, cell with vacuum) to 7.5 min (16 atoms, 396 k-points) on 4 vCPUs, summing to 17 min.", "r²SCAN+rVV10 single point, 3 runs: from 19 s (16 atoms, 360 k-points) to 36 s (32 atoms, 45 k-points, cell with vacuum) on 16 vCPUs (AMD EPYC), summing to 76 s.", "Together these used 4.0 vCPU-hours.", "These runs were for 4 cuts of its faces together."]}}